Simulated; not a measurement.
{"formula": "Mo2OCl8", "space_group": "C2/m", "property": "orbital make-up of the electronic states", "method": {"name": "r²SCAN+U+rVV10 (U = 2.7 eV on Mo), with Löwdin's projections of the states", "program": "our DFT code", "known_error": "In our tests on eleven compounds of Cr to Ni, VASP's U, which acts on other orbitals than our DFT code's, gave the d states 1 to 9 points more of the valence edge, in one made the lowest empty state another band's, and moved the d states' centre up by up to 0.4 eV and the anion's p down by up to 0.6 in the five where those were compared, while another choice of orbitals often changes a share by 10 to 60% of itself."}, "notes": ["Our DFT code projects the states on free atoms' orbitals, made orthogonal by Löwdin's method, and our own script averages over energy, so counts and shares are approximate.", "A shell's centre is the mean energy of the middle 80% of its filled states, over all its element's atoms, and its marks are the means around their 10% and 90% points. Its count includes its share of the bonds, so a formally empty shell has one too.", "What a shell has below the lowest energy that is counted, as in the 2s bands of N, O and F, is left out, so its count can be short.", "Energies are from the valence-band top, and states are counted down to −12 eV. A shell may have gaps between its marks, so its centre is a mean and needn't be a level. Weight in a distant band can pull a mark far out, and the centre too.", "The U lowers the filled states of the shell that it acts on and raises the empty ones, so these figures depend on its size.", "The shares of the highest filled and the lowest empty state are means over any states that are degenerate with them. Those within 0.3 eV can differ, since a flatter band nearby can outweigh that state.", "The rest of the states lies in shells that aren't named, such as most elements' outer s, or in no orbital, as between the atoms. Most metals' empty p shells aren't projected on, so their neighbours' counts and shares take in part of that weight.", "The remaining notes are on the crystal's structure and ground state.", "r²SCAN+U+rVV10 can choose the wrong magnetic order, or give one to a crystal that really has none.", "A U can give moments to a compound with one d electron that really has none, as it does the metal SrVO₃, and VO₂, whose ions really pair."], "caution": "The crystal's structure or ground state is in some doubt; see the notes after the results.", "values": {"filled_shells": {"Mo 4d": {"electrons_per_atom": 3.9, "centre_eV": -4.23, "lower_mark_eV": -6.4, "upper_mark_eV": -1.2}, "O 2p": {"electrons_per_atom": 4.5, "centre_eV": -5.56, "lower_mark_eV": -7.2, "upper_mark_eV": -2.5}, "Cl 3p": {"electrons_per_atom": 5.3, "centre_eV": -2.72, "lower_mark_eV": -4.7, "upper_mark_eV": -1.3}}, "shares_within_0.3_eV_of_the_valence_band_top_percent": {"Cl 3p": 61, "Mo 4d": 38, "the rest": 1}, "shares_within_0.3_eV_of_the_conduction_band_bottom_percent": {"Mo 4d": 54, "Cl 3p": 35, "O 2p": 8, "the rest": 3}, "shares_of_the_highest_filled_state_percent": {"Cl 3p": 64, "Mo 4d": 36, "the rest": 1}, "shares_of_the_lowest_empty_state_percent": {"Mo 4d": 57, "Cl 3p": 38, "O 2p": 1, "the rest": 3}, "other_spins_edge_below_the_valence_band_top_eV": 0.96, "other_spins_edge_above_the_conduction_band_bottom_eV": 0.88, "top_and_bottom_have_opposite_spins": false}, "structure": {"cell": {"a": 10.792, "b": 7.93, "c": 6.692, "beta": 99.01}, "sites": [["Mo", "4i", 0.0807, 0, 0.2633], ["O", "2a", 0, 0, 0], ["Cl", "4i", 0.1399, 0, 0.6395], ["Cl", "4i", 0.2809, 0, 0.2087], ["Cl", "8j", 0.068, 0.2876, 0.2891]], "relaxed_in": "r²SCAN+U+rVV10 (U = 2.7 eV on Mo)", "starting_structure": "a calculated one from the Alexandria database"}, "ground_state": {"method": "r²SCAN+U+rVV10", "program": "our DFT code", "energy_above_hull_meV_per_atom": 50, "magnetic_order": "ferromagnetic", "kind_of_order_is_decided_in_this_method": false}, "notes_on_the_results": {"notes": ["The remaining notes are on the crystal's structure and ground state.", "Another structure of this formula, one from the Materials Project in space group P2/c, lies 35 meV per atom below the crystal.", "The magnetic order is undecided, since the lowest states are too close to rank with confidence.", "The gap depends on the order: in r²SCAN+U+rVV10 and on the same k-points, another state, with opposed spins and no net moment, has a gap that is 0.14 eV wider.", "The electrons with a U may settle in several states, and this is the lowest that a search found in this cell.", "A U works against bonds between atoms of Mo or W, and favours moments in their place. In this crystal, atoms of Mo or W have moments, and their polyhedra share edges or faces. Not all such neighbours really bond. But if these do, their moments, their couplings and the gap may be false, and a form with shorter bonds may be more stable. An oxide may also seem much more stable than it is: of 36 with such moments, the U lowered the energy above the hull in 28, and by over 100 meV per atom in 11.", "The gap in r²SCAN+U+rVV10 may be too narrow, but a U on Mo or W can also open a gap in a crystal that is really a metal."]}, "run_times": {"this_property": ["Our DFT code, r²SCAN+U+rVV10 single point with density of states (11 atoms, 5×5×5 k-mesh, 9×9×9 k-mesh for the density of states, spin-polarised): 82 s on 16 vCPUs (Intel Xeon)."]}}